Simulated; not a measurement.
{"formula": "ScTiV2O6", "space_group": "R3", "property": "a calculation that gave no result", "of": {"calculation": "a switching path"}, "method": {"name": "a switching path, for the crystal as relaxed in r²SCAN+U (U = 1.4 eV on Ti and 1 eV on V)", "program": "The DFT code for the ground state"}, "notes": ["The remaining notes are on the crystal's structure and ground state.", "In our tests on oxides, the gap in r²SCAN with a U missed measured ones by 0.5 eV on average, and was about as often too wide as too narrow.", "r²SCAN+U can choose the wrong magnetic order, or give one to a crystal that really has none."], "caution": "Some of these results are doubtful; see the notes after them.", "structure": {"cell": {"a": 5.14, "c": 13.99}, "sites": [["Sc", "3a", 0, 0, 0], ["Ti", "3a", 0, 0, 0.4984], ["V", "3a", 0, 0, 0.2965], ["V", "3a", 0, 0, 0.7957], ["O", "9b", 0.0171, 0.6743, 0.5601], ["O", "9b", 0.0422, 0.3753, 0.062]], "relaxed_in": "r²SCAN+U (U = 1.4 eV on Ti and 1 eV on V)", "starting_structure": "a calculated one from the Alexandria database"}, "ground_state": {"method": "r²SCAN+U", "program": "dft", "energy_above_hull_meV_per_atom": 31, "magnetic_order": "antiferromagnetic"}, "notes_on_the_results": {"notes": ["Those differ slightly, which adds to the error of any difference between the runs, and can by itself fail a check.", "The polarisation would be the change from a reference, a non-polar structure halfway to the reversed crystal, and each one that DFT was given couldn't be relaxed, or changed too far as it relaxed. The search found only far references, which take a large shear, or a shift of over 1.2 Å for some atom or 0.56 Å as a root mean square. A real crystal may well not switch by so long a route."]}, "run_times": {"this_calculation": ["The learned potential PET-OMat, screening of polarisation-switching paths (20 atoms, 2 paths): 23 s on 4 vCPUs (Intel Xeon).", "r²SCAN+U relaxation, with its SCF unconverged (20 atoms, 96 k-points, spin-polarised): 85 s on 16 vCPUs (AMD EPYC).", "r²SCAN+U relaxation (20 atoms, 96 k-points, spin-polarised, 36 steps): 36 min on 32 vCPUs (AMD EPYC).", "r²SCAN+U relaxation, 7 runs (20 atoms, spin-polarised): from 14 s (72 k-points, 2 steps) to 6.7 min (96 k-points, 39 steps) on 16 vCPUs (AMD EPYC), summing to 20 min.", "r²SCAN+U single point, 4 runs (20 atoms, spin-polarised): from 32 s (160 k-points) to 73 s (200 k-points) on 16 vCPUs (AMD EPYC), summing to 3.1 min.", "Together these used 26 vCPU-hours."]}}